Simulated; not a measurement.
{"formula": "Cs3SnCl7", "space_group": "P4/mbm", "property": "relaxed structure and formation energy", "method": {"name": "r²SCAN+rVV10", "program": "dft"}, "notes": ["A learned potential took the relaxation's first steps, and DFT finished it. No distortion of lower symmetry was looked for, except any that an order of spins or orbitals brings, so the crystal may be unstable against one.", "The values with spin–orbit coupling rest on a further run, with no atom moved. All the others leave it out.", "The hull is built from a list of measured and predicted phases of these elements, in the same method. Most of those were relaxed by a learned potential and then loosely by DFT, which in a few left the potential's cell as it was.", "A label such as Cs1 counts that element's sites, in the structure's order.", "The formation energy is relative to bcc Cs, grey Sn and Cl₂ molecules.", "Our list of phases has no other structure of this formula, so none was compared.", "The gap of a halide in r²SCAN+rVV10 is typically 25 to 35% too narrow, by our tests."], "structure": {"cell": {"a": 10.014, "c": 7.246}, "sites": [["Cs", "2a", 0, 0, 0], ["Cs", "4h", 0.1774, 0.6774, 0.5], ["Sn", "2d", 0, 0.5, 0], ["Cl", "2b", 0, 0, 0.5], ["Cl", "4g", 0.1713, 0.6713, 0], ["Cl", "8k", 0.3792, 0.8792, 0.2414]], "relaxed_in": "r²SCAN+rVV10", "before_relaxation": {"source": "a calculated one from the Alexandria database", "space_group": "P4/mbm", "cell": {"a": 10.382, "c": 7.429}, "sites": [["Cs", "2a", 0, 0, 0], ["Cs", "4h", 0.1796, 0.6796, 0.5], ["Sn", "2d", 0, 0.5, 0], ["Cl", "2b", 0, 0, 0.5], ["Cl", "4g", 0.1677, 0.6677, 0], ["Cl", "8k", 0.3825, 0.8825, 0.2387]]}}, "values": {"formation_energy_eV_per_atom": -1.925, "energy_above_hull_meV_per_atom": 41, "cohesive_energy_eV_per_atom": 3.29, "band_gap_eV": 2.86, "gap_is_direct": true, "least_direct_gap_eV": 2.86, "density_g_per_cm3": 3.5, "volume_Å3_per_atom": 33.03, "magnetic_order": "none", "formation_energy_with_spin_orbit_eV_per_atom": -1.923, "band_gap_with_spin_orbit_eV": 2.83, "least_direct_gap_with_spin_orbit_eV": 2.83, "dimensions_of_bonding": 3, "is_polar": false, "nearest_neighbours_Å": {"Sn–Cl": 2.43, "Cs–Cl": 3.42}, "neighbours": {"Cs1": "6 Cl (2 at 3.62 and 4 at 3.71 Å) [CsCl₆ octahedron; 8 more Cl at 4.35 Å]", "Cs2": "10 Cl at 3.42 to 3.69 Å", "Sn": "6 Cl (2 at 2.43 and 4 at 2.45 Å) [SnCl₆ octahedron]", "Cl1": "6 Cs (2 at 3.62 and 4 at 3.69 Å)", "Cl2": "1 Sn at 2.43 Å and 4 Cs (2 at 3.62 and 2 at 3.71 Å)", "Cl3": "1 Sn at 2.45 Å and 3 Cs (1 at 3.42 and 2 at 3.57 Å)"}, "lowest_mixture_of_other_formulas": [{"formula": "Cs2SnCl6", "space_group": "Fm-3m", "share_of_atoms": 0.818, "formation_energy_eV_per_atom": -1.883, "structure_is_from": "the Materials Project"}, {"formula": "CsCl", "space_group": "Pm-3m", "share_of_atoms": 0.182, "formation_energy_eV_per_atom": -2.341, "structure_is_from": "the Materials Project"}], "energy_above_that_mixture_meV_per_atom": 41}, "notes_on_the_results": {"notes": ["The relaxed crystal is itself among the listed phases, one from Alexandria.", "No moments survive from a start with parallel spins.", "The band gap is direct, at Γ."], "on_the_method": {"known_error": "On compounds with a large volume per atom in our tests, it missed measured formation enthalpies by 0.06 eV per atom and volumes by 1.7% on average. Its competing phases and elements may have used any of our builds. Put on one zero, their energies agreed within 0.13 meV per atom in nine of ten, but about one magnetic run in fifty ended in another state."}}, "run_times": {"relaxation_and_ground_state": ["The learned potential PET-MAD, first guess at the structure, which DFT may not use (22 atoms): 16 s on 4 vCPUs (Intel Xeon).", "r²SCAN+rVV10 single point, 2 runs (22 atoms): 17 s (8 k-points) and 33 s (16 k-points, spin-polarised) on 4 vCPUs (Intel Xeon).", "r²SCAN+rVV10 single point (22 atoms, 54 k-points): 16 s on 16 vCPUs (Intel Xeon).", "r²SCAN+rVV10 relaxation (22 atoms, 16 k-points, 5 steps): 9 s on 16 vCPUs (Intel Xeon).", "r²SCAN+rVV10 single point with band energies (22 atoms, 16 k-points, bands at 31 k-points): 17 s on 16 vCPUs (Intel Xeon).", "r²SCAN+rVV10 single point with band energies (22 atoms, 16 k-points, bands at 6 k-points): 12 s on 4 vCPUs (AMD EPYC).", "r²SCAN+rVV10+SOC single point with band energies (22 atoms, 8 k-points, bands at 9 k-points): 14 s on 16 vCPUs (Intel Xeon).", "Together these used 20 vCPU-minutes."]}}